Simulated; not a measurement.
{"formula": "C12H13NO4", "space_group": "P-1", "property": "Bader charges", "method": {"name": "r²SCAN+rVV10, with Bader's analysis of the density", "program": "our DFT code", "known_error": "In our tests on over 100 crystals, our DFT code's and VASP's mean charges of an element differed by 0.01 e in the median, and by about 0.3 e at most, in perchlorates, where our DFT code's match a calculation with all the electrons."}, "notes": ["Sites are numbered by element in the order of the structure's list, and are given only where an element's atoms differ by 0.05 e or more.", "A Bader charge is not an oxidation state: in a salt it's usually smaller, and in an alloy it also counts how the atoms share the space.", "Our own script averages the atoms' charges, and gives any maximum of the density on a bond between two like atoms of a non-metal or metalloid to those atoms.", "The remaining notes are on the crystal's structure and ground state.", "In a crystal of molecules, the gap in r²SCAN+rVV10 was typically 35 to 45% narrower than by G₀W₀ in our tests."], "caution": "The crystal's structure or ground state is in some doubt; see the notes after the results.", "structure": {"cell": {"a": 4.931, "b": 9.747, "c": 11.642, "alpha": 83.17, "beta": 75.67, "gamma": 92}, "sites": [["C", "2i", 0.0158, 0.0725, 0.1783], ["C", "2i", 0.0446, 0.0578, 0.7517], ["C", "2i", 0.0751, 0.916, 0.3466], ["C", "2i", 0.1537, 0.7259, 0.4912], ["C", "2i", 0.1358, 0.5441, 0.6449], ["C", "2i", 0.1917, 0.1721, 0.2031], ["C", "2i", 0.1856, 0.6372, 1.0102], ["C", "2i", 0.2118, 0.166, 0.782], ["C", "2i", 0.2543, 1.0166, 0.3703], ["C", "2i", 0.3127, 0.1433, 0.2989], ["C", "2i", 0.3748, 0.1533, 0.8592], ["C", "2i", 0.4803, 0.7229, 0.1195], ["H", "2i", -0.0238, 0.4672, 0.6992], ["H", "2i", 0.0745, 0.6797, 0.9458], ["H", "2i", 0.0735, 0.9074, 0.8978], ["H", "2i", 0.0369, 0.5831, 0.0893], ["H", "2i", 0.2069, 0.2445, 0.5581], ["H", "2i", 0.2391, 0.2721, 0.1484], ["H", "2i", 0.2037, 0.2703, 0.7388], ["H", "2i", 0.208, 0.6113, 0.7013], ["H", "2i", 0.3144, 0.4954, 0.594], ["H", "2i", 0.3443, 0.9956, 0.4457], ["H", "2i", 0.3365, 0.5665, 0.9697], ["H", "2i", 0.4097, 0.0549, 0.9056], ["H", "2i", 0.4488, 0.2207, 0.3201], ["O", "2i", -0.0033, 0.6217, 0.5664], ["O", "2i", 0.3263, 0.754, 0.0401], ["O", "2i", 0.3992, 0.7555, 0.487], ["O", "2i", 0.4919, 0.6043, 0.1649], ["N", "2i", 0.0012, 0.2101, 0.5783]], "relaxed_in": "r²SCAN+rVV10", "starting_structure": "a measured one from the Crystallography Open Database"}, "values": {"mean_charges_e": {"C": 0.41, "H": 0.1, "O": -1.2, "N": -1.33}, "charges_of_unlike_sites_e": {"C1": -0.04, "C2": 0.02, "C3": 0.39, "C4": 2.16, "C5": 0.44, "C6": -0.03, "C7": 0.43, "C8": -0.03, "C9": 0.0, "C10": -0.02, "C11": -0.02, "C12": 1.57, "H1": 0.07, "H2": 0.04, "H3": 0.06, "H4": 0.06, "H5": 0.51, "H6": 0.04, "H7": 0.08, "H8": 0.05, "H9": 0.06, "H10": 0.08, "H11": 0.07, "H12": 0.08, "H13": 0.08, "O1": -1.15, "O2": -1.15, "O3": -1.27, "O4": -1.24}, "mean_basin_volumes_Å3": {"C": 9.2, "H": 6.1, "O": 15.9, "N": 12.7}}, "ground_state": {"method": "r²SCAN+rVV10", "program": "our DFT code", "energy_above_hull_meV_per_atom": 201, "magnetic_order": "none"}, "notes_on_the_results": {"notes": ["The remaining notes are on the crystal's structure and ground state.", "The crystal's relaxation moved far from the starting structure.", "Its volume ends 11% smaller and its cell's b ends 6% shorter than in the measured structure from which it began. The calculation leaves out thermal and zero-point expansion."]}, "run_times": {"this_property": ["Our DFT code, r²SCAN+rVV10 single point with Bader charges (60 atoms, 84 k-points): 34 s on 16 vCPUs (AMD EPYC)."]}}